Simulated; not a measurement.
{"formula": "BaPb2MnBr8", "space_group": "P2/m", "property": "relaxed structure and formation energy", "method": {"name": "r²SCAN+U+rVV10 (U = 1.7 eV on Mn)", "program": "dft", "known_error": "On oxides and halides with a U in our tests, it missed measured formation enthalpies by 0.03 eV per atom and volumes by 2% on average. Its competing phases and elements may have used any of our builds. Put on one zero, their energies agreed within 0.13 meV per atom in nine of ten, but about one magnetic run in fifty ended in another state."}, "notes": ["A learned potential took the relaxation's first steps, and DFT finished it. No distortion of lower symmetry was looked for, except any that an order of spins or orbitals brings, so the crystal may be unstable against one.", "The values with spin–orbit coupling rest on a further run, with no atom moved and the spins started along c. All the others leave it out. In our tests on four compounds of Pb, formation energies lay 0.12 eV per atom below measured enthalpies on average without the coupling, and 0.03 below with it.", "The hull is built from a list of measured and predicted phases of these elements, in the same method. Most of those were relaxed by a learned potential and then loosely by DFT, which in a few left the potential's cell as it was.", "The energies of the metals with a U, and of O₂, F₂ and Cl₂, each have a shift that is fitted to measured formation enthalpies.", "A label such as Br1 counts that element's sites, in the structure's order.", "The formation energy is relative to bcc Ba, fcc Pb, Mn's fitted energy and solid Br₂.", "Our list of phases has no other structure of this formula, so none was compared.", "Its gap is called direct or indirect in the zone of the magnetic cell, which is twice as large as the crystal's primitive cell and folds its bands.", "In our tests on five chlorides and bromides, the gap in r²SCAN with a U was up to 1.5 eV too narrow.", "With spin–orbit coupling a gap in r²SCAN+U+rVV10 is usually too narrow, so it needn't be nearer the real one than the gap without.", "r²SCAN+U+rVV10 can choose the wrong magnetic order, or give one to a crystal that really has none."], "values": {"formation_energy_eV_per_atom": -1.399, "energy_above_hull_meV_per_atom": 83, "band_gap_eV": 3.27, "gap_is_direct": true, "least_direct_gap_eV": 3.27, "density_g_per_cm3": 4.94, "volume_Å3_per_atom": 34.88, "magnetic_order": "antiferromagnetic", "kind_of_order_is_decided_in_this_method": true, "net_moment_μB_per_formula_unit": 0.0, "formation_energy_with_spin_orbit_eV_per_atom": -1.349, "band_gap_with_spin_orbit_eV": 2.64, "dimensions_of_bonding": 3, "is_polar": false, "nearest_neighbours_Å": {"Mn–Br": 2.69, "Pb–Br": 3.02, "Ba–Br": 3.16}, "neighbours": {"Ba": "6 Br (2 at 3.16 and 4 at 3.20 Å) [BaBr₆ octahedron, angles 72 to 108°]", "Pb": "6 Br (2 at 3.02 and 4 at 3.03 Å) [PbBr₆ octahedron, angles 75 to 97°]", "Mn": "6 Br (4 at 2.69 and 2 at 2.76 Å) [MnBr₆ octahedron]", "Br1": "2 Pb at 3.03 Å and 1 Ba at 3.16 Å", "Br2": "1 Mn at 2.76 Å and 2 Pb at 3.03 Å", "Br3": "1 Mn at 2.69 Å, 1 Pb at 3.02 Å and 1 Ba at 3.20 Å"}, "lowest_mixture_of_other_formulas": [{"formula": "PbBr2", "space_group": "Pnma", "share_of_atoms": 0.5, "formation_energy_eV_per_atom": -1.055, "structure_is_from": "the Materials Project"}, {"formula": "BaBr2", "space_group": "Pnma", "share_of_atoms": 0.25, "formation_energy_eV_per_atom": -2.556, "structure_is_from": "the Materials Project"}, {"formula": "MnBr2", "space_group": "P-3m1", "share_of_atoms": 0.25, "formation_energy_eV_per_atom": -1.26}], "energy_above_that_mixture_meV_per_atom": 83}, "structure": {"cell": {"a": 6.712, "b": 8.98, "c": 6.945, "beta": 90.67}, "sites": [["Ba", "1a", 0, 0, 0], ["Pb", "2l", 0.5, 0.2679, 0.5], ["Mn", "1b", 0, 0.5, 0], ["Br", "2m", 0.2566, 0, 0.6213], ["Br", "2n", 0.2252, 0.5, 0.6696], ["Br", "4o", 0.2426, 0.2873, 0.1408]], "relaxed_in": "r²SCAN+U+rVV10 (U = 1.7 eV on Mn)", "before_relaxation": {"source": "a calculated one from the Alexandria database", "space_group": "P2/m", "cell": {"a": 6.819, "b": 9.116, "c": 7.123, "beta": 91.07}, "sites": [["Ba", "1a", 0, 0, 0], ["Pb", "2l", 0.5, 0.2692, 0.5], ["Mn", "1b", 0, 0.5, 0], ["Br", "2m", 0.2702, 0, 0.6369], ["Br", "2n", 0.2388, 0.5, 0.6814], ["Br", "4o", 0.2279, 0.2902, 0.1516]]}}, "notes_on_the_results": {"notes": ["Through its 6 Br, Ba shares edges with 2 Mn, and corners with 8 Pb. Through its 6 Br, Pb shares edges with 2 Pb, and corners with 4 Ba and 4 Mn. Through its 6 Br, Mn shares edges with 2 Ba, and corners with 8 Pb.", "Occupations of the d shells' natural orbitals, out of 1 for each spin, with U = 1.7 eV on Mn: Mn, majority 1.00 × 3, 0.99 × 2 and minority 0.10, 0.09, 0.02 × 3."]}, "run_times": {"relaxation_and_ground_state": ["The learned potential PET-OMat, first guess at the structure, which DFT may not use (12 atoms): 9 s on 4 vCPUs (Intel Xeon).", "r²SCAN+U+rVV10 single point, 5 runs (12 atoms, spin-polarised): from 14 s (24 k-points) to 24 s (32 k-points, light settings) on 4 vCPUs (Intel Xeon), summing to 1.8 min.", "r²SCAN+U+rVV10 single point, 10 runs (spin-polarised): from 7 s (24 atoms, 12 k-points, light settings) to 24 s (24 atoms, 54 k-points) on 16 vCPUs, summing to 2.0 min.", "r²SCAN+U+rVV10 relaxation (12 atoms, 24 k-points, spin-polarised, 7 steps): 21 s on 16 vCPUs (Intel Xeon).", "r²SCAN+U+rVV10 single point with band energies, 3 runs (24 atoms, spin-polarised): from 12 s (8 k-points, bands at 10 k-points) to 56 s (54 k-points, bands at 54 k-points) on 16 vCPUs (Intel Xeon), summing to 1.7 min.", "r²SCAN+U+rVV10+SOC single point with band energies, 2 runs (24 atoms, 8 k-points): 32 s (bands at 10 k-points) and 62 s (with a search for the band edges over many further k-points) on 16 vCPUs (Intel Xeon).", "Together these used 97 vCPU-minutes."]}}